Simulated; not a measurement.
{"formula": "Sr2Pt4Al5", "space_group": "Fmmm", "property": "Bader charges", "method": {"name": "r²SCAN, with Bader's analysis of the density", "program": "our DFT code", "known_error": "In our tests on over 100 crystals, our DFT code's and VASP's mean charges of an element differed by 0.01 e in the median, and by about 0.3 e at most, in perchlorates, where our DFT code's match a calculation with all the electrons."}, "notes": ["Sites are numbered by element in the order of the structure's list, and are given only where an element's atoms differ by 0.05 e or more.", "A Bader charge is not an oxidation state: in a salt it's usually smaller, and in an alloy it also counts how the atoms share the space.", "Our own script averages the atoms' charges, and gives any maximum of the density on a bond between two like atoms of a non-metal or metalloid to those atoms.", "Electrons between the atoms, as in an electride, count as an atom's unless the density has a maximum there.", "The values leave out spin–orbit coupling."], "values": {"mean_charges_e": {"Sr": 1.42, "Pt": -2.97, "Al": 1.81}, "charges_of_unlike_sites_e": {"Al1": 1.73, "Al2": 1.75, "Al3": 1.91}, "mean_basin_volumes_Å3": {"Sr": 20.2, "Pt": 36.1, "Al": 8.9}}, "structure": {"cell": {"a": 5.87, "b": 11.752, "c": 13.312}, "sites": [["Sr", "8i", 0, 0, 0.3414], ["Pt", "16m", 0, 0.1491, 0.1251], ["Al", "4a", 0, 0, 0], ["Al", "8e", 0.25, 0.25, 0], ["Al", "8f", 0.25, 0.25, 0.25]], "relaxed_in": "r²SCAN", "starting_structure": "a calculated one from the Alexandria database"}, "ground_state": {"method": "r²SCAN", "program": "our DFT code", "energy_above_hull_meV_per_atom": 91, "magnetic_order": "none"}, "run_times": {"this_property": ["Our DFT code, r²SCAN single point with Bader charges (11 atoms, 480 k-points): 19 s on 16 vCPUs (Intel Xeon)."]}}